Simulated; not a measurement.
{"material": "amorphous SiO₂/largely crystalline HfO₂ with an oxide layer of 75% Pa and 25% Nb", "family": "dipole layers between amorphous silica and largely crystalline hafnia", "design": {"dopant": "Nb", "codopant": "Pa", "share": 75}, "added_cations_1e14_per_cm2": {"Nb": 1.81, "Pa": 5.44}, "method": "Learned potentials made this structure. NEP89 quenched the two films, and PET-MAD relaxed them, and then, with every mass set to 25 u, melted the middle of the stack at 5000 K, held it at 3200 K for 4.5 ps, cooled it to 1400 K in 9 ps and then to 100 K, and relaxed it. r²SCAN at 500 eV (PAW, Γ point, dipole correction) then relaxed it for up to 12 steps, towards 0.12 eV/Å. Atoms tagged 0 stayed where the potentials put them, and those tagged 2 moved as one body. The undoped stacks' and crystalline oxides' values were calculated beforehand in the DFT code, with the same PAW files. A threshold shift is the vacuum step of a blank, which is the same stack with a layer of HfO₂, less this stack's.", "check_against_measurements": "This method missed its check: for six elements, differences between mean shifts were 0.32 V off, where 0.25 was allowed and predicting no change gives 0.44. That supports a large change's direction, and not its size. The other quantities are unchecked. No measured shift was compared for Nb. No measured shift was compared for Pa.", "limits": "There is no silicon channel, gate metal or fixed charge, and the layer was put at the interface by hand. The potentials have no explicit long-range electrostatics. PET-MAD's energies favour large dipoles more than r²SCAN's do, so it probably exaggerates differences between layers. The slab's free faces can set its gap. The melt's height is fixed by an assumed volume for each oxide, which the added thickness mostly repeats.", "note": "This is one small glass. Its step scatters from glass to glass by 0.6 to 1.2 V, depending on the layer, so only the mean of many is a prediction. A state's shares are as the DFT code divides it among the atoms, and another division would give other shares.", "zero_of_the_shifts": "The blank only adds HfO₂ to HfO₂, which should shift nothing, yet its vacuum step lies 0.26 ± 0.05 V from that of the stack with no layer, for an unknown cause. So the zero of these shifts is unsure by about that much, and those from the blank were mostly more negative than the measured ones. This layer's mean shift is negative from the blank and positive from the stack with no layer, so the calculation doesn't show which way it moves a threshold.", "threshold_shift_of_all_cells_V": {"mean": -0.155, "standard_error": 0.06, "cells": 128, "mean_from_the_stack_with_no_layer": 0.11}, "r2SCAN": {"vacuum_step_hafnia_less_silica_eV": -1.502, "slab_gap_eV": 3.264, "highest_filled_state_shares": {"O": 0.9, "Si": 0.0, "Hf": 0.02, "Pa": 0.08, "Nb": 0.0}, "lowest_empty_state_shares": {"O": 0.13, "Si": 0.0, "Hf": 0.01, "Pa": 0.82, "Nb": 0.04}, "threshold_shift_V": -0.426, "largest_force_left_eV_per_angstrom": 0.075, "dopants": {"Nb": {"effective_coordination_number": 4.77, "oxygen_bond_angstrom": 1.95, "share_of_its_oxygens_on_Si": 0.0, "share_of_its_oxygens_on_Hf": 0.9}, "Pa": {"effective_coordination_number": 4.78, "oxygen_bond_angstrom": 2.134, "share_of_its_oxygens_on_Si": 0.31, "share_of_its_oxygens_on_Hf": 0.5}}, "Si_O_Si_bridges": 44, "oxygens_on_one_Si": 8, "O_O_bonds": 0}, "structure_from_the_learned_potentials": {"cell_angstrom": [10.5, 10.5, 30.0], "elements": "O O O O Si O O Si Si Si O O Si O O O O Si Si O O O O O Si Si O Si O O O O O Si Si Si O Si Si Si Si O O O O O O Si O O O O O O O O O O Si Si Si O O Si O O Si O O O Si O O O O O Hf O O Hf O O O O Hf O O O O O O O Hf O Hf O Hf O O Hf O O Hf Hf Hf Hf O Hf Hf O O Hf O O Hf O O O O O O Hf Hf O Hf O O O O O Hf Hf Hf O O Hf O Hf O O Hf O O O O Pa O O O Pa O O O Pa O O O O O O Pa Pa Pa Nb O O O O Nb O O O", "tags": "1011010000011000100100010110010101111111100011011001010111101110100100012111122221221221111122111222111211122112121221212111211212122222122112221111111111111111111111111111", "positions_angstrom": [[6.39, 6.792, 11.541], [8.428, 9.501, 7.546], [1.283, 2.587, 9.697], [1.124, 6.041, 12.938], [6.46, 1.243, 6.07], [7.22, 5.093, 14.47], [7.334, 5.438, 5.787], [0.918, 10.482, 6.584], [5.293, 10.36, 8.315], [8.407, 6.592, 6.245], [3.147, 2.494, 6.153], [9.105, 5.246, 12.627], [6.066, 8.327, 11.093], [2.041, 4.934, 6.123], [6.105, 4.55, 8.037], [6.341, 0.931, 7.662], [5.36, 0.097, 9.892], [0.314, 2.493, 8.397], [7.405, 8.448, 8.242], [1.96, 9.515, 10.227], [0.814, 1.424, 7.307], [8.409, 8.034, 5.415], [5.873, 8.886, 7.853], [4.754, 5.14, 10.316], [0.693, 5.272, 6.991], [5.886, 1.464, 10.628], [5.122, 1.409, 12.048], [3.574, 0.929, 6.198], [9.287, 2.164, 8.79], [5.326, 2.7, 9.735], [3.861, 0.274, 7.674], [4.413, 8.422, 10.917], [2.281, 0.068, 5.686], [0.552, 9.364, 9.38], [1.349, 7.513, 13.642], [0.124, 5.059, 12.11], [8.42, 2.886, 13.352], [0.904, 6.587, 9.736], [9.084, 1.249, 10.162], [7.811, 4.352, 13.164], [2.795, 8.362, 11.068], [7.872, 6.982, 7.737], [10.147, 10.115, 5.636], [5.003, 0.852, 5.4], [6.557, 9.168, 12.367], [10.459, 7.902, 9.756], [0.218, 3.897, 7.656], [3.704, 1.716, 12.814], [3.813, 3.266, 13.263], [9.927, 5.966, 6.22], [1.153, 6.205, 8.219], [6.566, 4.315, 12.101], [7.592, 0.254, 5.41], [2.167, 7.079, 14.994], [3.555, 4.084, 8.164], [7.53, 1.33, 10.637], [7.614, 10.1, 15.096], [9.052, 10.118, 13.013], [1.071, 2.34, 11.306], [6.264, 4.364, 6.405], [5.473, 5.471, 11.74], [9.834, 10.35, 9.763], [0.145, 5.419, 10.534], [4.898, 4.13, 9.077], [10.058, 1.744, 11.373], [6.743, 2.852, 5.955], [3.355, 4.049, 6.538], [0.92, 3.657, 12.27], [0.94, 9.397, 7.788], [4.732, 4.597, 5.85], [8.635, 9.6, 5.937], [7.191, 8.504, 9.874], [4.556, 9.573, 22.785], [0.02, 5.69, 16.28], [5.962, 7.589, 20.494], [5.971, 4.39, 20.744], [7.35, 5.951, 20.349], [7.325, 0.827, 24.544], [2.027, 9.572, 22.578], [0.785, 2.574, 24.167], [7.324, 7.83, 24.556], [3.188, 2.738, 18.947], [7.324, 4.322, 24.55], [4.881, 4.328, 24.593], [9.652, 0.804, 19.089], [4.881, 7.822, 24.596], [4.56, 2.576, 22.78], [3.184, 9.356, 18.851], [7.127, 2.184, 15.536], [9.362, 8.246, 17.08], [3.175, 4.396, 20.907], [8.826, 6.093, 18.923], [6.03, 2.574, 24.173], [9.803, 9.573, 22.787], [0.709, 7.766, 16.446], [0.459, 2.292, 18.564], [1.709, 2.688, 20.295], [4.882, 0.826, 24.596], [7.276, 6.082, 22.595], [6.028, 9.573, 24.176], [5.633, 2.221, 19.537], [8.203, 0.799, 20.862], [4.234, 0.84, 18.922], [0.779, 6.074, 24.169], [7.545, 9.358, 16.963], [7.255, 2.735, 20.58], [0.534, 1.015, 14.252], [3.441, 7.824, 23.064], [6.024, 6.075, 24.176], [0.861, 4.546, 19.787], [8.496, 4.301, 20.965], [8.688, 7.826, 23.078], [8.249, 9.441, 18.989], [7.274, 9.575, 22.591], [4.615, 4.258, 19.271], [4.558, 6.076, 22.776], [10.137, 4.328, 24.598], [0.571, 0.946, 20.686], [2.078, 7.827, 24.542], [3.129, 0.808, 20.745], [9.804, 6.078, 22.783], [1.965, 6.2, 20.308], [1.779, 9.623, 20.45], [0.681, 7.788, 20.73], [3.444, 4.325, 23.061], [2.219, 8.412, 12.606], [3.643, 6.221, 19.024], [2.031, 2.576, 22.578], [8.455, 7.772, 20.938], [2.078, 4.321, 24.536], [9.783, 7.868, 19.201], [3.446, 0.824, 23.062], [8.692, 4.326, 23.076], [10.138, 0.826, 24.596], [9.807, 2.578, 22.784], [0.783, 9.572, 24.168], [5.352, 9.915, 19.917], [8.695, 0.825, 23.073], [2.078, 0.822, 24.532], [3.234, 7.919, 20.928], [7.085, 9.382, 20.593], [2.028, 6.08, 22.583], [10.135, 7.822, 24.6], [7.28, 2.58, 22.589], [7.297, 7.667, 15.542], [10.147, 4.276, 17.598], [8.881, 0.594, 17.086], [2.322, 6.941, 10.426], [5.771, 8.27, 17.77], [6.572, 5.662, 16.439], [10.428, 8.016, 14.257], [3.426, 0.82, 14.115], [3.496, 0.911, 17.07], [3.184, 4.906, 14.418], [6.182, 0.514, 17.582], [4.629, 5.708, 15.823], [8.241, 2.469, 18.813], [2.409, 3.546, 15.653], [2.4, 1.579, 11.807], [4.357, 5.808, 12.868], [9.057, 1.428, 14.76], [8.153, 8.569, 13.689], [2.007, 1.116, 15.748], [6.866, 2.262, 17.326], [10.215, 2.808, 16.034], [0.362, 9.672, 18.954], [1.022, 7.01, 18.338], [1.399, 9.644, 16.2], [4.56, 8.008, 19.181], [6.16, 5.674, 18.624], [8.042, 4.221, 16.993], [5.468, 3.539, 17.359]]}, "structure_after_r2SCAN": {"cell_angstrom": [10.5, 10.5, 30.0], "elements": "O O O O Si O O Si Si Si O O Si O O O O Si Si O O O O O Si Si O Si O O O O O Si Si Si O Si Si Si Si O O O O O O Si O O O O O O O O O O Si Si Si O O Si O O Si O O O Si O O O O O Hf O O Hf O O O O Hf O O O O O O O Hf O Hf O Hf O O Hf O O Hf Hf Hf Hf O Hf Hf O O Hf O O Hf O O O O O O Hf Hf O Hf O O O O O Hf Hf Hf O O Hf O Hf O O Hf O O O O Pa O O O Pa O O O Pa O O O O O O Pa Pa Pa Nb O O O O Nb O O O", "tags": "1011010000011000100100010110010101111111100011011001010111101110100100012111122221221221111122111222111211122112121221212111211212122222122112221111111111111111111111111111", "positions_angstrom": [[6.457, 6.787, 11.475], [8.428, 9.501, 7.546], [1.297, 2.59, 9.688], [1.24, 6.05, 12.928], [6.46, 1.243, 6.07], [7.317, 5.2, 14.436], [7.334, 5.438, 5.787], [0.918, 10.482, 6.584], [5.293, 10.36, 8.315], [8.407, 6.592, 6.245], [3.147, 2.494, 6.153], [9.192, 5.341, 12.625], [6.139, 8.333, 11.085], [2.041, 4.934, 6.123], [6.105, 4.55, 8.037], [6.341, 0.931, 7.662], [5.369, 0.106, 9.888], [0.314, 2.493, 8.397], [7.405, 8.448, 8.242], [2.039, 9.544, 10.171], [0.814, 1.424, 7.307], [8.409, 8.034, 5.415], [5.873, 8.886, 7.853], [4.768, 5.128, 10.331], [0.693, 5.272, 6.991], [5.912, 1.474, 10.598], [5.173, 1.444, 12.03], [3.574, 0.929, 6.198], [9.287, 2.164, 8.79], [5.334, 2.7, 9.717], [3.861, 0.274, 7.674], [4.495, 8.439, 10.903], [2.281, 0.068, 5.686], [0.599, 9.384, 9.382], [1.488, 7.544, 13.587], [0.204, 5.092, 12.106], [8.54, 2.979, 13.337], [0.964, 6.608, 9.73], [9.108, 1.252, 10.16], [7.9, 4.429, 13.139], [2.877, 8.392, 10.998], [7.872, 6.982, 7.737], [10.147, 10.115, 5.636], [5.003, 0.852, 5.4], [6.68, 9.148, 12.365], [10.525, 7.925, 9.805], [0.218, 3.897, 7.656], [3.755, 1.781, 12.766], [3.822, 3.354, 13.143], [9.927, 5.966, 6.22], [1.153, 6.205, 8.219], [6.656, 4.344, 12.08], [7.592, 0.254, 5.41], [2.385, 7.138, 14.885], [3.555, 4.084, 8.164], [7.551, 1.326, 10.615], [7.88, 10.216, 15.065], [9.247, 10.198, 13.013], [1.101, 2.35, 11.295], [6.264, 4.364, 6.405], [5.541, 5.481, 11.716], [9.877, 10.359, 9.778], [0.22, 5.439, 10.537], [4.898, 4.13, 9.077], [10.086, 1.759, 11.371], [6.743, 2.852, 5.955], [3.355, 4.049, 6.538], [0.944, 3.666, 12.263], [0.94, 9.397, 7.788], [4.732, 4.597, 5.85], [8.635, 9.6, 5.937], [7.238, 8.541, 9.863], [4.923, 9.743, 22.72], [0.431, 5.728, 16.272], [6.332, 7.768, 20.469], [6.35, 4.536, 20.703], [7.694, 6.123, 20.3], [7.692, 0.997, 24.48], [2.394, 9.741, 22.514], [1.152, 2.743, 24.102], [7.691, 7.999, 24.492], [3.593, 2.87, 18.911], [7.691, 4.492, 24.486], [5.248, 4.497, 24.529], [10.041, 0.948, 19.0], [5.248, 7.991, 24.531], [4.927, 2.745, 22.715], [3.568, 9.497, 18.816], [7.361, 2.327, 15.536], [9.689, 8.348, 17.055], [3.545, 4.558, 20.843], [9.186, 6.227, 18.901], [6.396, 2.744, 24.109], [10.17, 9.743, 22.723], [1.012, 7.814, 16.408], [0.86, 2.41, 18.42], [2.094, 2.835, 20.228], [5.25, 0.996, 24.531], [7.643, 6.252, 22.531], [6.395, 9.743, 24.112], [6.064, 2.416, 19.409], [8.588, 0.978, 20.778], [4.636, 0.984, 18.864], [1.146, 6.244, 24.105], [7.878, 9.491, 16.94], [7.666, 2.907, 20.518], [0.756, 1.089, 14.409], [3.808, 7.994, 23.0], [6.391, 6.244, 24.112], [1.214, 4.666, 19.749], [8.867, 4.468, 20.904], [9.056, 7.995, 23.014], [8.621, 9.612, 18.934], [7.641, 9.745, 22.527], [4.968, 4.432, 19.258], [4.925, 6.246, 22.712], [10.504, 4.497, 24.533], [0.941, 1.12, 20.601], [2.445, 7.997, 24.478], [3.506, 0.965, 20.696], [10.172, 6.247, 22.719], [2.291, 6.348, 20.237], [2.161, 9.775, 20.393], [1.043, 7.949, 20.686], [3.811, 4.495, 22.997], [2.296, 8.451, 12.528], [3.968, 6.38, 18.969], [2.398, 2.746, 22.514], [8.816, 7.946, 20.876], [2.445, 4.491, 24.471], [10.135, 8.02, 19.163], [3.813, 0.994, 22.997], [9.059, 4.496, 23.012], [10.505, 0.995, 24.532], [10.174, 2.747, 22.719], [1.15, 9.741, 24.104], [5.72, 10.074, 19.89], [9.062, 0.995, 23.009], [2.445, 0.992, 24.468], [3.599, 8.068, 20.869], [7.46, 9.562, 20.539], [2.395, 6.25, 22.518], [10.502, 7.992, 24.536], [7.647, 2.75, 22.525], [7.584, 7.792, 15.519], [10.36, 4.37, 17.592], [9.26, 0.698, 16.984], [2.407, 6.967, 10.368], [6.128, 8.43, 17.728], [6.732, 5.838, 16.392], [10.598, 8.058, 14.241], [3.566, 0.925, 14.109], [3.881, 0.985, 17.033], [3.301, 4.944, 14.402], [6.584, 0.693, 17.573], [4.784, 5.746, 15.771], [8.67, 2.687, 18.715], [2.633, 3.521, 15.626], [2.43, 1.586, 11.797], [4.47, 5.854, 12.88], [9.257, 1.531, 14.723], [8.332, 8.657, 13.66], [2.293, 1.145, 15.819], [7.167, 2.488, 17.317], [10.234, 3.012, 15.999], [0.728, 9.815, 18.91], [1.369, 7.141, 18.316], [1.796, 9.635, 16.203], [4.927, 8.138, 19.159], [6.447, 5.898, 18.616], [8.234, 4.492, 16.97], [5.764, 3.766, 17.304]]}, "run_times": ["melt and quench of 2 cells with the learned potential PET-MAD, 64 runs (172 atoms): 2,257 to 5,533 s each on 4 vCPUs (AMD EPYC, Intel Xeon).", "r²SCAN relaxation, 128 runs (172 atoms): 308 to 2,374 s each on 16 vCPUs (AMD EPYC, Intel Xeon).", "HSE06 single point, 4 runs (172 atoms): 555 to 691 s each on 16 vCPUs (AMD EPYC)."]}